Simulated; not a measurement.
{"formula": "WPd7Pt4", "space_group": "P-1", "property": "plasma frequency and Fermi velocity", "method": {"name": "r²SCAN", "program": "The DFT code and BoltzTraP2 26.3.1", "known_error": "In our tests on 28 metals, its plasma frequencies missed the measured ones by 13% in the median and were mostly too high, most of all in the magnets Fe and FeSn, at 1.7 and 2.6 times the measured."}, "notes": ["BoltzTraP2 interpolated the bands from 13796 irreducible k-points. The sums over the Fermi surface are at 300 K, without spin–orbit coupling. The plasma frequency is Drude's, unscreened. All electrons are taken to have one mean free path λ, which isn't calculated. Correlations that make electrons heavier are left out."], "structure": {"cell": {"a": 4.769, "b": 5.583, "c": 7.305, "alpha": 101.19, "beta": 108.7, "gamma": 90.21}, "sites": [["W", "1a", 0, 0, 0], ["Pd", "1c", 0, 0.5, 0], ["Pd", "2i", -0.0001, 0.1689, 0.6716], ["Pd", "2i", 0.4926, 0.4176, 0.6642], ["Pd", "2i", 0.4971, 0.2458, 0.9998], ["Pt", "2i", 0.0035, 0.6777, 0.6777], ["Pt", "2i", 0.4888, 0.0803, 0.3268]], "relaxed_in": "r²SCAN", "starting_structure": "a calculated one from the Alexandria database"}, "values": {"plasma_frequency_eV": 3.63, "rms_fermi_velocity_1e5_m_per_s": 2.9, "resistivity_times_mean_free_path_1e-16_ohm_m2": 12.7, "lowest_plasma_frequency_eV": 3.08, "highest_plasma_frequency_eV": 4.18, "resistivity_times_mean_free_path_along_best_axis_1e-16_ohm_m2": 10.4, "resistivity_times_mean_free_path_along_worst_axis_1e-16_ohm_m2": 16.7}, "ground_state": {"method": "r²SCAN", "program": "dft", "energy_above_hull_meV_per_atom": 32, "magnetic_order": "none"}, "notes_on_the_results": {"notes": ["The plasma frequency is 4.18 eV at 6° from the normal to the ac plane, 3.57 at 14° from a and 3.08 at 17° from the normal to the ab plane, with a root mean square of 3.63. On their own k-mesh, these sums have 0.90 states per eV and atom at the Fermi level.", "The resistivity times λ is 10.4 × 10⁻¹⁶ Ω m² at 5° from the normal to the ac plane, 12.6 at 8° from a and 16.7 at 12° from the normal to the ab plane, with a harmonic mean of 12.7."]}, "run_times": {"this_property": ["r²SCAN single point with band energies, 33 runs (12 atoms, 240 k-points): from 22 s (bands at 242 k-points) to 40 s (bands at 766 k-points) on 16 vCPUs, summing to 19 min.", "BoltzTraP2, band interpolation and Boltzmann transport, 3 runs (12 atoms, 12 bands): from 4 s (242 irreducible k-points) to 12 s (1,585 irreducible k-points) on 4 vCPUs (AMD EPYC), summing to 21 s.", "BoltzTraP2, band interpolation and Boltzmann transport, 2 runs (12 atoms, 12 bands): 52 s (4,578 irreducible k-points) and 8.7 min (13,796 irreducible k-points) on 32 vCPUs.", "Together these used 10 vCPU-hours."]}}